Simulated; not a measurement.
{"formula": "AgAlSnSe4", "space_group": "I-4", "property": "electronic permittivity and Born charges", "method": {"name": "HSE06 perturbation theory, with the ions held, on the structure from r²SCAN+rVV10", "program": "dft", "known_error": "In our tests of HSE06 on 19 crystals without moments, the electronic permittivity was typically 2% from the measured one, and at worst 35% too low."}, "notes": ["The indices and the reflectance, at normal incidence, hold well below the gap and above the vibrations, and the polarisability is by Clausius and Mossotti's relation. A single permittivity is a mean over directions, and the single index and the reflectance follow from the mean electronic permittivity. The principal indices are listed lowest first, and the birefringence is their spread.", "Tensors have x along a and y in the plane of a and b, and a Born tensor is that of the atom at its site's listed position, with a row for each direction of the field.", "The structure's stability wasn't tested in HSE06.", "The values leave out spin–orbit coupling.", "The remaining notes are on the crystal's structure and ground state.", "r²SCAN+rVV10 puts Cu's and Ag's filled d levels too high, so such a compound's gap is typically 0.6 to 1.1 eV too narrow, and can close."], "values": {"electronic_permittivity": 6.58, "refractive_index": 2.57, "principal_refractive_indices": [2.564, 2.564, 2.569], "birefringence": 0.005, "reflectance_below_the_gap": 0.193, "electronic_polarisability_Å3_per_formula_unit": 29.0, "electronic_permittivity_tensor": [[6.57, 0, 0], [0, 6.57, 0], [0, 0, 6.6]], "born_charges_e": [{"site": "Ag", "mean": 1.11, "tensor": [[1.2, 0.04, 0], [-0.04, 1.2, 0], [0, 0, 0.92]]}, {"site": "Al", "mean": 2.52, "tensor": [[2.43, 0.74, 0], [-0.74, 2.43, 0], [0, 0, 2.7]]}, {"site": "Sn", "mean": 3.01, "tensor": [[2.93, -0.5, 0], [0.5, 2.93, 0], [0, 0, 3.18]]}, {"site": "Se", "mean": -1.66, "tensor": [[-1.35, -0.22, -0.18], [-0.08, -1.93, 0.58], [-0.51, 0.55, -1.7]]}]}, "structure": {"cell": {"a": 5.907, "c": 10.712}, "sites": [["Ag", "2a", 0, 0, 0], ["Al", "2c", 0, 0.5, 0.25], ["Sn", "2b", 0, 0, 0.5], ["Se", "8g", 0.2465, 0.2402, 0.3563]], "relaxed_in": "r²SCAN+rVV10", "starting_structure": "a calculated one from the Materials Project"}, "ground_state": {"method": "r²SCAN+rVV10", "program": "dft", "energy_above_hull_meV_per_atom": 14, "magnetic_order": "none"}, "run_times": {"this_property": ["HSE06 single point (7 atoms, 3×3×3 k-mesh): 11 s on 16 vCPUs (AMD EPYC).", "HSE06 DFPT permittivity and Born charges with their ground state (7 atoms, 3×3×3 k-mesh, further k-points of its own for the field's response): 2.7 min on 16 vCPUs (AMD EPYC).", "Together these used 47 vCPU-minutes."]}}